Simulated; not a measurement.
{"formula": "Mg4In2Ga5", "space_group": "P2/m", "property": "relaxed structure and formation energy", "method": {"name": "r²SCAN", "program": "dft", "known_error": "On alloys and other crystals with few anions or none in our tests, it missed measured formation enthalpies by 0.05 eV per atom and volumes by 1.5% on average. Its competing phases and elements may have used any of our builds. Put on one zero, their energies agreed within 0.13 meV per atom in nine of ten, but about one magnetic run in fifty ended in another state."}, "notes": ["A learned potential took the relaxation's first steps, and DFT finished it. No distortion of lower symmetry was looked for, except any that an order of spins or orbitals brings, so the crystal may be unstable against one.", "The hull is built from a list of measured and predicted phases of these elements, in the same method. Most of those were relaxed by a learned potential and then loosely by DFT, which in a few left the potential's cell as it was.", "The states at the Fermi level are averaged over about 0.1 eV.", "A label such as Mg1 counts that element's sites, in the structure's order.", "The formation energy is relative to hcp Mg, tetragonal In and α-Ga.", "Our list of phases has no other structure of this formula, so none was compared."], "structure": {"cell": {"a": 8.571, "b": 3.126, "c": 9.104, "beta": 115.9}, "sites": [["Mg", "2m", 0.2016, 0, 0.5395], ["Mg", "2m", 0.283, 0, 0.0107], ["In", "2n", 0.3369, 0.5, 0.3249], ["Ga", "1b", 0, 0.5, 0], ["Ga", "2n", 0.0523, 0.5, 0.7258], ["Ga", "2n", 0.41, 0.5, 0.8197]], "relaxed_in": "r²SCAN", "before_relaxation": {"source": "a calculated one from the Alexandria database", "space_group": "P2/m", "cell": {"a": 8.957, "b": 3.088, "c": 9.239, "beta": 117.03}, "sites": [["Mg", "2m", 0.209, 0, 0.5487], ["Mg", "2m", 0.2749, 0, 0.0063], ["In", "2n", 0.3359, 0.5, 0.3295], ["Ga", "1b", 0, 0.5, 0], ["Ga", "2n", 0.0405, 0.5, 0.7171], ["Ga", "2n", 0.4198, 0.5, 0.8265]]}}, "values": {"formation_energy_eV_per_atom": -0.085, "energy_above_hull_meV_per_atom": 66, "cohesive_energy_eV_per_atom": 2.43, "band_gap_eV": 0.0, "states_at_fermi_level_per_eV_per_atom": 0.36, "unenhanced_sommerfeld_coefficient_mJ_per_K2_per_mol_of_atoms": 0.86, "density_g_per_cm3": 5.11, "volume_Å3_per_atom": 19.95, "magnetic_order": "none", "dimensions_of_bonding": 3, "is_polar": false, "nearest_neighbours_Å": {"Ga–Ga": 2.72, "Mg–Ga": 2.85, "In–Ga": 2.99}, "neighbours": {"Mg1": "6 Ga (2 at 2.86, 2 at 2.90 and 2 at 2.98 Å), 2 In at 3.10 Å and 3 Mg (2 at 3.13 and 1 at 3.21 Å)", "Mg2": "8 Ga at 2.85 to 2.93 Å, 2 In at 3.11 Å and 2 Mg at 3.13 Å", "In": "3 Ga (1 at 2.99, 1 at 3.10 and 1 at 3.16 Å), 4 Mg (2 at 3.10 and 2 at 3.11 Å) and 3 In (2 at 3.13 and 1 at 3.19 Å)", "Ga1": "4 Ga (2 at 2.72 and 2 at 3.13 Å), 4 Mg at 2.85 Å and 2 In at 3.10 Å", "Ga2": "4 Ga (1 at 2.72, 1 at 2.80 and 2 at 3.13 Å), 6 Mg (2 at 2.90, 2 at 2.93 and 2 at 2.98 Å) and 1 In at 3.16 Å", "Ga3": "4 Ga (1 at 2.80, 1 at 2.96 and 2 at 3.13 Å), 6 Mg (4 at 2.86 and 2 at 2.88 Å) and 1 In at 2.99 Å"}, "lowest_mixture_of_other_formulas": [{"formula": "MgInGa", "space_group": "F-43m", "share_of_atoms": 0.545, "formation_energy_eV_per_atom": -0.144, "structure_is_from": "Alexandria"}, {"formula": "MgGa2", "space_group": "P6_3/mmc", "share_of_atoms": 0.273, "formation_energy_eV_per_atom": -0.149, "structure_is_from": "the Materials Project"}, {"formula": "MgGa", "space_group": "Cmcm", "share_of_atoms": 0.182, "formation_energy_eV_per_atom": -0.173, "structure_is_by_analogy": true}], "energy_above_that_mixture_meV_per_atom": 66}, "notes_on_the_results": {"notes": ["No moments survive from a start with parallel spins."]}, "run_times": {"relaxation_and_ground_state": ["The learned potential PET-MAD, first guess at the structure, which DFT may not use (11 atoms): 18 s on 4 vCPUs (AMD EPYC).", "r²SCAN single point, 2 runs (11 atoms): 13 s (168 k-points, light settings) and 18 s (48 k-points, spin-polarised) on 4 vCPUs (AMD EPYC).", "r²SCAN single point, 2 runs (11 atoms): 8 s (384 k-points) and 9 s (168 k-points, spin-polarised, light settings) on 16 vCPUs (AMD EPYC).", "r²SCAN relaxation, 2 runs (11 atoms): 13 s (180 k-points, 6 steps) and 31 s (384 k-points, 10 steps) on 16 vCPUs (AMD EPYC).", "r²SCAN single point with band energies (11 atoms, 210 k-points, bands at 294 k-points): 15 s on 16 vCPUs (AMD EPYC).", "Together these used 24 vCPU-minutes."]}}